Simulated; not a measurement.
{"property": "core-level binding energies and their shifts (XPS)", "surface": "Ru(0001), with a quarter layer of O in hcp hollows (2×2)", "species": "ZnEt2 (diethylzinc), adsorbed whole. 2 of its H are each bonded to 1 Ru of the surface; its Zn is bonded to 1 Ru of the surface.", "structure_from": "r²SCAN+rVV10 in our DFT code relaxed it, after a search with a learned potential. It's the lowest structure found in which the adsorbate stays whole, but the search also met a lower product of a reaction. In that functional it lies at -1.52 eV from the clean slab and the free adsorbate.", "series": ["Core levels after adsorption of ZnEt2 on metals with adsorbed O, changing the metal, with its usual cover of O", "Core levels after adsorption of ZnEt2 on the metals, nitrides and oxides that meet in selective deposition, changing the surface", "Core levels after adsorption of ZnEt2 on Ru(0001), changing how the surface is ended"], "slab": "The slab was cut from the bulk crystal, with 4 atomic layers. The lowest 2 are held at the bulk's places. Its pattern was then repeated in a wider cell. Here its cell has 112 Ru, 7 O, Zn, 4 C and 10 H in all, on 1.76 nm², which makes 0.57 of the added species per nm².", "definition": "A binding energy is the energy that takes one electron out of that atom's core shell, with the other electrons relaxed and the nuclei held, as in the main line of an X-ray photoelectron spectrum (XPS). It counts from the Fermi level. For a shift from a gas, the clean face's work function is added. A shift is this line less the other, so that a positive one is a higher binding energy. Its initial-state part is the change in the depth of the shell's Kohn–Sham level without a hole, and its final-state part is the rest, which is negative where the hole is better screened. Satellites, multiplets and vibrations are left out.", "method": "Plane-wave PAW DFT in VASP 6.6.1, in r²SCAN, RPBE and PBEsol, all on that one structure, with a cutoff of 450 eV, real-space projectors, Gaussian smearing of 0.15 eV, a shifted 3×3 mesh, and the Coulomb kernel cut off across the vacuum. The PAW files are Ru, O, Zn, C and H. Each energy is the difference of two self-consistent total energies, with and without the hole (ΔSCF). The hole is spherical and has no spin, and the rest of the core is frozen. The runs have no spin. The electron goes to the Fermi level. Our own classical correction, for a charge and its mirror image with the calculated dipole, takes out the repulsion of the hole's periodic images. Charges are Bader's, from critic2, and count the hole's own. They're only a rough guide to a shift, since a hole makes its atom's basin swell, and the border between two atoms of one element moves easily. So a species' gain of Bader electrons overstates what the hole draws from the slab, most of all where its atom is bonded to the surface. A bond here is a distance within about 0.4 Å of the sum of two covalent radii.", "scale": "The calculation gives only differences, so each functional is made to match one measured line of each element, which no shift depends on: Zn 2p3/2 at 1021.8 eV from the Fermi level in zinc (as given by the X-Ray Data Booklet); C 1s at 290.84 eV in CH4 gas (as given by Wang and Chong, 2025); Ru 3d5/2 at 280 eV from the Fermi level in ruthenium (as given by the X-Ray Data Booklet).", "known_errors": "Our lab check was on faces of metals, clean and with atoms or small molecules. r²SCAN missed 19 measured shifts of the substrate's own top atoms by 0.07 eV on average, or 20% of their mean size (RPBE by 0.06 eV and PBEsol by 0.06 eV), and by 0.1 at most, and had the right sign in 15 of the 15 of 0.2 eV or more. It missed 34 binding energies by 0.20 eV on average, or 0.05% (RPBE by 0.26 eV and PBEsol by 0.27 eV), and by 0.7 at most. In a change of those from one species or surface to another it missed by 0.29 eV, or 23% of the changes' mean size. That met our own marks. It had no case like this one, with such a species on this sort of substrate, so these values' errors may be larger. The scale of Zn is set in a metallic crystal, and carries over to other materials less well. On such scales r²SCAN's binding energies of gases were off from measurements by -0.1 to +0.1 eV for Sn, -1.2 to -0.3 eV for Ti, -1.1 to -0.3 eV for Cr, +0.3 to +0.4 eV for Fe and +0.2 to +0.9 eV for Co (at most 0.3%), and no other element was tested. A distance between such a line and another element's has that error too, and shifts between like compounds should be surer. On the molecules by which we chose the PAW files, r²SCAN's shifts differed on average from those of all-electron PySCF, whose whole core relaxes, by 0.14 eV for Zn (6%; 3 molecules; 0.29 eV in the final-state part alone), 0.05 eV for C (1%; 10 molecules; 0.03 eV in the final-state part alone) and 0.34 eV for Ru (5%; 3 molecules; 0.07 eV in the final-state part alone). In tests on Al, Cu or Ru, a line moved by 0.02 eV on average and 0.07 at most with the holes twice as far apart, at the same coverage (6 holes, in PBEsol); by 0.01 eV on average and 0.02 at most with a finer k-mesh (6 holes, in PBEsol); by 0.04 eV on average and 0.14 at most with a cutoff of 600 eV and exact projectors (6 holes, in r²SCAN). At the top of a tall species the holes' distance moved one by 0.11 eV. No thicker slab of a metal was tested. No shift of a surface species from a free molecule was checked against measurements, and such a one also has the error of the face's vacuum level. The lines are for this coverage, and include the field of the species in the other cells. In three PBEsol tests outside metals, a quarter of the coverage moved a line by 0.14 to 0.37 eV, or 14 to 27% of the species' change to the vacuum level. A line also depends on its structure: bonds 0.02 Å shorter moved one molecule's Hf 4f by 0.22 eV.", "substrate": {"about": "Its own lines are of a hole in a supercell of 96 atoms of the bulk crystal, at the slab's calculated lattice. The scales' crystals have lattices of their own, so even a pure metal's line can differ a little from the one that sets its scale.", "binding_energy_eV": {"Ru 3d5/2": {"r²SCAN": 279.99, "RPBE": 280.0, "PBEsol": 279.99}}, "clean_face's_work_function_eV": {"r²SCAN": 5.21, "RPBE": 5.02, "PBEsol": 5.3}, "work_function_with_the_species_in_r²SCAN_eV": 4.82}, "lines": [{"line": "Zn 2p3/2", "atom": "Zn1", "which_is": "Zn in ZnEt2, bonded to 2 C, and to Ru of the surface", "atoms_like_it_with_itself": 1, "bond_lengths_ang": {"C": [1.95, 1.97], "surface Ru": [2.95]}, "height_over_the_clean_face's_outermost_heavy_atom_ang": 1.8, "binding_energy_eV": {"r²SCAN": 1021.33, "RPBE": 1021.31, "PBEsol": 1021.26}, "shifts": [{"from": "free ZnEt2's Zn bonded to 2 C", "eV": {"r²SCAN": -1.88, "RPBE": -1.94, "PBEsol": -1.81}, "initial-state_part_in_r²SCAN_eV": 0.57, "final-state_part_in_r²SCAN_eV": -2.45}], "in_r²SCAN": {"bader_charge_without_and_with_the_hole_e": [0.8, 1.24], "species'_gain_of_bader_electrons_with_the_hole": 0.48, "correction_for_the_hole's_images_already_included_eV": -0.02}}, {"line": "C 1s", "atom": "C2", "which_is": "C in ZnEt2, bonded to 2 H, C and Zn", "atoms_like_it_with_itself": 1, "bond_lengths_ang": {"H": [1.09, 1.1], "C": [1.52], "Zn": [1.95]}, "height_over_the_clean_face's_outermost_heavy_atom_ang": 2.5, "binding_energy_eV": {"r²SCAN": 283.19, "RPBE": 283.28, "PBEsol": 283.3}, "shifts": [{"from": "free ZnEt2's C bonded to 2 H, C and Zn", "eV": {"r²SCAN": -1.06, "RPBE": -1.13, "PBEsol": -1.01}, "initial-state_part_in_r²SCAN_eV": 0.87, "final-state_part_in_r²SCAN_eV": -1.93}], "in_r²SCAN": {"bader_charge_without_and_with_the_hole_e": [-0.3, -1.14], "species'_gain_of_bader_electrons_with_the_hole": 0.38, "correction_for_the_hole's_images_already_included_eV": -0.07}}, {"line": "C 1s", "atom": "C3", "which_is": "C in ZnEt2, bonded to 2 H, C and Zn", "atoms_like_it_with_itself": 1, "bond_lengths_ang": {"H": [1.09, 1.14], "C": [1.53], "Zn": [1.97]}, "height_over_the_clean_face's_outermost_heavy_atom_ang": 1.5, "binding_energy_eV": {"r²SCAN": 283.03, "RPBE": 283.1, "PBEsol": 283.17}, "shifts": [{"from": "free ZnEt2's C bonded to 2 H, C and Zn", "eV": {"r²SCAN": -1.21, "RPBE": -1.31, "PBEsol": -1.15}, "initial-state_part_in_r²SCAN_eV": 1.45, "final-state_part_in_r²SCAN_eV": -2.66}], "in_r²SCAN": {"bader_charge_without_and_with_the_hole_e": [-0.33, -1.15], "species'_gain_of_bader_electrons_with_the_hole": 0.43, "correction_for_the_hole's_images_already_included_eV": -0.02}}, {"line": "C 1s", "atom": "C4", "which_is": "C in ZnEt2, bonded to 3 H and C", "atoms_like_it_with_itself": 1, "bond_lengths_ang": {"H": [1.09, 1.09, 1.09], "C": [1.53]}, "height_over_the_clean_face's_outermost_heavy_atom_ang": 2.5, "binding_energy_eV": {"r²SCAN": 284.08, "RPBE": 284.17, "PBEsol": 284.08}, "shifts": [{"from": "free ZnEt2's C bonded to 3 H and C", "eV": {"r²SCAN": -1.07, "RPBE": -1.14, "PBEsol": -1.03}, "initial-state_part_in_r²SCAN_eV": 0.78, "final-state_part_in_r²SCAN_eV": -1.85}], "in_r²SCAN": {"bader_charge_without_and_with_the_hole_e": [0.02, -1.08], "species'_gain_of_bader_electrons_with_the_hole": 0.34, "correction_for_the_hole's_images_already_included_eV": -0.09}}, {"line": "C 1s", "atom": "C5", "which_is": "C in ZnEt2, bonded to 3 H and C", "atoms_like_it_with_itself": 1, "bond_lengths_ang": {"H": [1.09, 1.09, 1.13], "C": [1.52]}, "height_over_the_clean_face's_outermost_heavy_atom_ang": 1.7, "binding_energy_eV": {"r²SCAN": 283.89, "RPBE": 283.91, "PBEsol": 283.85}, "shifts": [{"from": "free ZnEt2's C bonded to 3 H and C", "eV": {"r²SCAN": -1.26, "RPBE": -1.4, "PBEsol": -1.25}, "initial-state_part_in_r²SCAN_eV": 1.43, "final-state_part_in_r²SCAN_eV": -2.69}], "in_r²SCAN": {"bader_charge_without_and_with_the_hole_e": [-0.01, -1.08], "species'_gain_of_bader_electrons_with_the_hole": 0.38, "correction_for_the_hole's_images_already_included_eV": -0.03}}, {"line": "Ru 3d5/2", "atom": "Ru6", "which_is": "surface Ru bonded to O and 9 Ru, and to Zn of the species", "atoms_like_it_with_itself": 1, "bond_lengths_ang": {"O": [2.03], "Ru": "2.54 to 2.86", "species Zn": [2.95]}, "height_over_the_clean_face's_outermost_heavy_atom_ang": -1.2, "binding_energy_eV": {"r²SCAN": 279.99, "RPBE": 279.98, "PBEsol": 279.99}, "shifts": [{"from": "the substrate's own line", "eV": {"r²SCAN": -0.01, "RPBE": -0.01, "PBEsol": 0.0}, "initial-state_part_in_r²SCAN_eV": 0.06, "final-state_part_in_r²SCAN_eV": -0.07}], "in_r²SCAN": {"bader_charge_without_and_with_the_hole_e": [0.17, -0.14], "correction_for_the_hole's_images_already_included_eV": 0.0}}, {"line": "Ru 3d5/2", "atom": "Ru7", "which_is": "surface Ru bonded to H and 9 Ru", "atoms_like_it_with_itself": 2, "bond_lengths_ang": {"H": [1.98], "Ru": "2.57 to 2.71"}, "height_over_the_clean_face's_outermost_heavy_atom_ang": -1.2, "binding_energy_eV": {"r²SCAN": 279.56, "RPBE": 279.58, "PBEsol": 279.62}, "shifts": [{"from": "the substrate's own line", "eV": {"r²SCAN": -0.43, "RPBE": -0.41, "PBEsol": -0.38}, "initial-state_part_in_r²SCAN_eV": -0.4, "final-state_part_in_r²SCAN_eV": -0.03}], "in_r²SCAN": {"bader_charge_without_and_with_the_hole_e": [0.03, -0.25], "correction_for_the_hole's_images_already_included_eV": 0.0}}], "agreement_of_the_functionals": {"shifts_whose_sign_they_agree_on": 6, "shifts_whose_sign_they_disagree_on": 0, "other_shifts_within_0.1_eV_of_zero_in_one_or_more": 1, "their_mean_span": "0.11 eV, or 11% of the shifts' mean size"}, "clean_face's_top_atoms'_binding_energies_in_r²SCAN_eV": ["Ru bonded to O and 9 Ru, 1.1 Å deep: 280.10", "Ru bonded to 9 Ru, 1.2 Å deep: 279.49", "Ru bonded to 12 Ru, 3.2 Å deep: 280.20"], "structure": {"about": "In Å, with z along the outward normal. The atoms with lines are numbered, and the rest of the species and the slab's nearest atoms follow.", "cell_ang": [[14.271, 0.0, 0.0], [-7.136, 12.359, 0.0], [0.0, 0.0, 21.0]], "atoms": ["Zn1 0.00 0.00 0.00", "C2 -0.12 -1.81 0.72", "C3 0.28 1.93 -0.27", "C4 -0.15 2.95 0.78", "C5 -0.85 -2.86 -0.09", "Ru6 -0.17 -0.38 -2.92", "Ru7 -0.77 -3.00 -2.96", "H 0.05 3.98 0.46", "H -1.21 2.87 1.01", "H 0.41 2.79 1.70", "H 1.33 2.07 -0.55", "H -0.42 2.10 -1.16", "H -0.27 -3.03 -1.04", "H -0.87 -3.85 0.36", "H -1.88 -2.58 -0.32", "H -0.62 -1.70 1.69", "H 0.90 -2.15 0.94", "Ru 0.25 2.29 -2.96", "O -1.79 -0.07 -1.73", "O 3.32 1.70 -1.77", "Ru 1.76 -2.04 -2.90", "Ru 0.27 -1.81 -4.99", "Ru 2.24 0.45 -2.90", "Ru 0.77 0.79 -4.99", "Ru -2.33 -2.71 -4.99", "Ru -0.25 -4.51 -4.98", "Ru -2.34 1.48 -2.90", "O -0.77 5.23 -1.76", "Ru -1.78 -0.07 -5.05", "Ru -3.35 -3.81 -2.90", "Ru -2.87 -1.30 -2.90", "Ru 1.22 -4.85 -2.90", "Ru -1.18 -5.68 -2.89", "O 2.29 -3.59 -1.76", "Ru -1.85 4.00 -2.90", "Ru 2.78 3.26 -2.90", "O -2.80 -5.36 -1.76", "Ru 0.86 4.93 -2.89"]}, "run_times": ["the ground state of a slab in VASP, in PBEsol and then RPBE and then r²SCAN (134 atoms): 8,631 s on 16 vCPUs (AMD EPYC).", "a core hole of a slab in VASP, in PBEsol and then RPBE and then r²SCAN, 7 runs (134 atoms): 6,016 to 8,425 s each on 16 vCPUs (AMD EPYC, Intel Xeon)."]}